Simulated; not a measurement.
{"formula": "CaNiPdSi2", "space_group": "I-4m2", "property": "relaxed structure and formation energy", "method": {"name": "r²SCAN", "program": "dft", "known_error": "On alloys and other crystals with few anions or none in our tests, it missed measured formation enthalpies by 0.05 eV per atom and volumes by 1.5% on average. Its competing phases and elements may have used any of our builds. Put on one zero, their energies agreed within 0.13 meV per atom in nine of ten, but about one magnetic run in fifty ended in another state."}, "notes": ["A learned potential took the relaxation's first steps, and DFT finished it. No distortion of lower symmetry was looked for, except any that an order of spins or orbitals brings, so the crystal may be unstable against one.", "The hull is built from a list of measured and predicted phases of these elements, in the same method. Most of those were relaxed by a learned potential and then loosely by DFT, which in a few left the potential's cell as it was.", "In our tests the cohesive energies of 22 transition metals missed by 0.4 eV per atom on average, and a compound carries its elements' errors in proportion.", "The states at the Fermi level are averaged over about 0.1 eV.", "Our list of phases has no other structure of this formula, so none was compared."], "values": {"formation_energy_eV_per_atom": -0.704, "energy_above_hull_meV_per_atom": 30, "cohesive_energy_eV_per_atom": 4.74, "band_gap_eV": 0.0, "states_at_fermi_level_per_eV_per_atom": 0.53, "unenhanced_sommerfeld_coefficient_mJ_per_K2_per_mol_of_atoms": 1.26, "density_g_per_cm3": 5.33, "volume_Å3_per_atom": 16.3, "magnetic_order": "none", "dimensions_of_bonding": 3, "is_polar": false, "nearest_neighbours_Å": {"Ni–Si": 2.38, "Pd–Si": 2.38, "Ca–Si": 3.13}, "neighbours": {"Ca": "8 Si at 3.13 Å, 4 Ni at 3.19 Å and 4 Pd at 3.19 Å [2 more Si at 3.69 Å]", "Ni": "4 Si at 2.38 Å, 4 Pd at 2.88 Å and 4 Ca at 3.19 Å", "Pd": "4 Si at 2.38 Å, 4 Ni at 2.88 Å and 4 Ca at 3.19 Å", "Si": "2 Ni at 2.38 Å, 2 Pd at 2.38 Å, 1 Si at 2.44 Å and 4 Ca at 3.13 Å [1 more Ca at 3.69 Å]"}, "lowest_mixture_of_other_formulas": [{"formula": "CaNi2Si2", "space_group": "I4/mmm", "share_of_atoms": 0.5, "formation_energy_eV_per_atom": -0.653, "structure_is_from": "the Materials Project"}, {"formula": "CaPd2Si2", "space_group": "I4/mmm", "share_of_atoms": 0.5, "formation_energy_eV_per_atom": -0.815, "structure_is_from": "the Materials Project"}], "energy_above_that_mixture_meV_per_atom": 30}, "structure": {"cell": {"a": 4.072, "c": 9.826}, "sites": [["Ca", "2a", 0, 0, 0], ["Ni", "2c", 0, 0.5, 0.25], ["Pd", "2d", 0, 0.5, 0.75], ["Si", "4e", 0, 0, 0.3757]], "relaxed_in": "r²SCAN", "before_relaxation": {"source": "a calculated one from the Open Quantum Materials Database", "space_group": "I-4m2", "cell": {"a": 4.098, "c": 9.847}, "sites": [["Ca", "2a", 0, 0, 0], ["Ni", "2c", 0, 0.5, 0.25], ["Pd", "2d", 0, 0.5, 0.75], ["Si", "4e", 0, 0, 0.3765]]}}, "notes_on_the_results": {"notes": ["The formation energy is relative to fcc Ca, ferromagnetic fcc Ni, fcc Pd (ferromagnetic in r²SCAN, unlike the real metal; the moments lower that metal by about 10 meV per Pd atom) and diamond Si.", "No lower state came from starting with parallel or opposed spins."]}, "run_times": {"relaxation_and_ground_state": ["The learned potential PET-OMat, first guess at the structure, which DFT may not use (5 atoms): 7 s on 4 vCPUs (AMD EPYC).", "r²SCAN single point, 11 runs: from 6 s (5 atoms, 392 k-points, light settings) to 25 s (10 atoms, 216 k-points, spin-polarised, light settings) on 4 vCPUs (AMD EPYC), summing to 2.1 min.", "r²SCAN single point (10 atoms, 256 k-points, spin-polarised, light settings): 19 s on 16 vCPUs (AMD EPYC).", "r²SCAN relaxation, 2 runs (5 atoms): 18 s (512 k-points, 6 steps) and 19 s (1,125 k-points, 5 steps) on 4 vCPUs (AMD EPYC).", "r²SCAN single point with band energies (5 atoms, 512 k-points, bands at 284 k-points): 19 s on 4 vCPUs (AMD EPYC).", "Together these used 18 vCPU-minutes."]}}